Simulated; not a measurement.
{"formula": "GeVO4", "space_group": "I-4", "property": "refractive index and optical absorption", "method": {"name": "r²SCAN+U by independent particles, moved to HSE06's gap, without excitons, local fields, phonons or spin–orbit coupling", "program": "dft", "known_error": "We have no test on magnets, and in our tests on 54 other crystals with direct gaps over 1.2 eV, it missed the refractive index measured below the gap by 3% on average."}, "notes": ["The onsets share the error of HSE06's gap. In our tests on seven magnetic oxides of Ti or V, HSE06's gap was 0.9 to 2.2 eV wider than the measured one.", "Coordinates of k are in the reciprocal axes of the conventional cell.", "The remaining notes are on the crystal's structure and ground state.", "r²SCAN+U can choose the wrong magnetic order, or give one to a crystal that really has none.", "A U can give moments to a compound with one d electron that really has none, as it does the metal SrVO₃, and VO₂, whose ions really pair."], "caution": "Some of these results are doubtful; see the notes after them.", "values": {"refractive_index_at_long_wavelengths": 1.71, "electronic_permittivity": 2.92, "refractive_index_at_589_nm": 1.76, "refractive_index_at_589_nm_by_polarisation": {"across c": 1.76, "along c": 1.75}, "birefringence_at_long_wavelengths": 0.002, "birefringence_at_589_nm": 0.003, "abbe_number": 17, "onset_of_direct_absorption_at_1_per_μm_eV": 2.94, "onset_above_band_gap_eV": 0.14, "onset_of_direct_absorption_at_10_per_μm_eV": 4.0, "direct_absorption_at_589_nm_per_μm": 0, "efficiency_of_an_ideal_solar_cell_0.5_μm_thick_by_direct_absorption_percent": 3.9}, "structure": {"cell": {"a": 5.123, "c": 8.148}, "sites": [["Ge", "2a", 0, 0, 0], ["V", "2c", 0, 0.5, 0.25], ["O", "8g", 0.1291, 0.2517, 0.1201]], "relaxed_in": "r²SCAN+U (U = 1 eV on V)", "starting_structure": "a calculated one from the Alexandria database"}, "ground_state": {"method": "r²SCAN+U", "program": "dft", "energy_above_hull_meV_per_atom": 154, "magnetic_order": "ferromagnetic", "kind_of_order_is_decided_in_this_method": false}, "notes_on_the_results": {"notes": ["Every transition is moved up by 1.66 eV, which makes the least direct gap 2.88 eV, as in HSE06. The band gap in HSE06 is 2.80 eV, and without phonons nothing is absorbed between the two.", "The transition across r²SCAN+U's least direct gap, at the zone-boundary point k = (0.5, 0.5, 0), is forbidden or nearly so: its Kane energy 2|p|²/m is under 0.01 eV. No transition at that point up to 3.0 eV higher has a mean Kane energy of 1 eV.", "The polarisations' onsets lie close together: their spread, from where one reaches 1 per μm to where all do, is 0.01 eV.", "Up to 10 eV, the mean ε₂, smoothed, has 5 peaks, of which the lowest in energy and the most prominent are 0.44 at 3.1 eV, 1.0 at 4.1 eV, 2.0 at 5.9 eV and 4.7 at 7.9 eV.", "Sunlight (AM1.5G) offers 3.1 mA/cm² above the band gap of 2.80 eV, of which a film 500 nm thick on a mirror, with no reflection at its front, absorbs 1.7 by direct transitions. With only the radiative loss of a perfect absorber with that gap, a film's efficiency would be 3.9%. That is as uncertain as the absorption near the edge.", "The shift exceeds the gap that it corrects, so the strength of the absorption near the edge is uncertain. Where that absorption is strong, the index is uncertain too, even at long wavelengths. In a magnet one shift for all transitions is crude, and those within an ion's own shell, which colour many such crystals, are missing.", "The remaining notes are on the crystal's structure and ground state.", "Another structure of this formula, one built by analogy in space group Cmmm, lies 148 meV per atom below the crystal.", "The magnetic order is undecided, since the lowest states are too close to rank with confidence.", "The gap depends on the order: in r²SCAN+U and on the same k-points, another state, with opposed spins and no net moment, has a gap that is 0.16 eV wider."]}, "run_times": {"this_property": ["HSE06 single point (6 atoms, 4×4×4 k-mesh, spin-polarised): 13 s on 16 vCPUs (AMD EPYC).", "r²SCAN+U single point with independent-particle optics, 2 runs (6 atoms, 432 k-points, spin-polarised): 42 s (1 k-point for the optics, 14 empty bands) and 4.3 min (27 empty bands) on 4 vCPUs (AMD EPYC).", "Together these used 24 vCPU-minutes."]}}